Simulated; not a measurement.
{"formula": "Co3GaAl2", "space_group": "P4/mmm", "property": "optical response and colour of a metal", "method": {"name": "r²SCAN", "program": "dft", "known_error": "In our tests on 21 metals, its reflectance near 633 nm missed the measured one by 4 percentage points in the median, but by 19 to 28 in copper, TiN and AuAl₂, and in an earlier test by 38 in VN."}, "notes": ["The spectrum is that of independent particles, without local fields or spin–orbit coupling. The free electrons' damping isn't calculated, but taken as 0.1 eV. The transitions between bands are smeared by 0.1 eV, and their lifetimes, which would smooth peaks and dips, are left out.", "A reflectance is a flat surface's at normal incidence, and the colour is that of its mirror reflection in daylight. They and ε are means over polarisations. The film is free-standing and has that mean ε, and the sunlight is AM1.5G. The sphere is far smaller than the wavelength, and a value for a range is a mean over photon energy.", "These are the figures of the magnetic order that is given, and can change much with that order. The plasma energy and colour can be far off if the moments are false. Its magnetic order, with its orbitals, has less symmetry than the structure, and so adds to any difference between polarisations. Domains, or warmth, would average that part out.", "The lowest plasmon is taken as the first energy at which ε₁ rises through zero with an ε₂ under 2, or under 5 if that zero is sharp. The strongest peak of energy loss can lie far higher. Over 8 eV ε₁ often grazes zero, so the plasmon can be many eV wide, and another zero could have counted. Its energy hasn't been tested against measurement.", "The remaining notes are on the crystal's structure and ground state.", "r²SCAN can give a metal moments that are too large, or that the real one lacks, and can choose the wrong order."], "caution": "The crystal's structure or ground state is in some doubt; see the notes after the results.", "structure": {"cell": {"a": 2.858, "c": 8.432}, "sites": [["Co", "1a", 0, 0, 0], ["Co", "2g", 0, 0, 0.3333], ["Ga", "1d", 0.5, 0.5, 0.5], ["Al", "2h", 0.5, 0.5, 0.1656]], "relaxed_in": "r²SCAN", "starting_structure": "a calculated one from the Alexandria database"}, "values": {"unscreened_plasma_energy_of_free_electrons_eV": 3.95, "polarisation_of_plasmon_and_onset": "across c", "lowest_plasmon_eV": 19.06, "interband_onset_eV": null, "reflectance_percent": {"450 nm": 41, "550 nm": 51, "633 nm": 54, "650 nm": 53}, "permittivity_at_633_nm": {"ε1": 1.9, "ε2": 22}, "interband_ε2": {"0.5 eV": 24, "0.75 eV": 21, "1 eV": 21, "1.25 eV": 22, "1.5 eV": 19, "2 eV": 21, "3 eV": 10, "5 eV": 8.5}, "colour_CIELAB": {"L*": 77, "a*": -1, "b*": 11, "C*": 11}, "sunlight_absorbed_by_an_opaque_piece_percent": 49, "daylight_through_a_10_nm_film_percent": 27, "width_of_hyperbolic_range_eV": null, "absorption_of_a_small_sphere_in_water_um2_per_um3": {"400 to 700 nm": 18, "700 to 1350 nm": 5.9}, "mean_interband_ε2_from_800_to_2500_nm": 21}, "ground_state": {"method": "r²SCAN", "program": "dft", "energy_above_hull_meV_per_atom": 0, "magnetic_order": "antiferromagnetic"}, "notes_on_the_results": {"notes": ["The DFT code found the electrons' ground state again for the spectrum, with its own PAW datasets, at the structure that an earlier build had relaxed. The spectrum's ε₁ includes, at each photon energy, the part from the empty bands above those that are summed, and from the atoms' cores where their datasets allow that.", "The free electrons' plasma energy is 3.95 eV (4.2 across c and 3.5 along c). The plasmon is given for light polarised across c, where the crystal conducts best. That polarisation's ε₁ first rises through zero at 0.92 eV, but with an ε₂ of 23 that is too damped to count as a plasmon. The lowest zero that is sharp, or has little loss, is the plasmon at 19.06 eV.", "Up to 8 eV, the mean ε₂ of the transitions between bands has local peaks of 16 at 5.3 eV and 12 at 6.6 eV. For light polarised across c, the ε₂ of the transitions between bands is already over 1 at 0.3 eV, the lowest energy that is looked at, so no onset is given. A clear window, in which it stays under 1 just above the plasmon, is looked for only where the plasmon lies under 5 eV.", "Between 0.5 and 5 eV, a small sphere of it in water absorbs with its most prominent peak at 3.60 eV, where its cross-section for each volume is 34 μm² per μm³ and ε is 0.32 + 7.3i for the polarisation that absorbs most. The sphere's plasmon needs ε₁ near −3.5 and a small ε₂.", "From 2.53 eV to 2.96 eV, ε₁ is negative for one polarisation and positive for another, and that is the widest of several such stretches. But to count as hyperbolic it has to be larger in size than ε₂ in both, and no such range is 0.05 eV wide. Within that stretch it comes nearest at 2.65 eV, where ε is −0.25 + 11i across c and 1.4 + 9.4i along c.", "The order of its spins splits polarisations that the structure makes alike, so its contrast between polarisations and any hyperbolic range may owe something to that order, and aren't given as values.", "The remaining notes are on the crystal's structure and ground state.", "In its magnetic order, a distortion strains the crystal by up to 1.6%, which is averaged out in the structure that is given."]}, "run_times": {"this_property": ["r²SCAN single point with independent-particle optics (12 atoms, 800 k-points, 78 empty bands, k·p interpolation between 200 of the k-points, spin-polarised): 91 s on 16 vCPUs (Intel Xeon)."]}}